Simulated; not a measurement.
{"property": "formation energy and charge levels of a defect in a 2D semiconductor or insulator", "host": "monolayer ZrS₂ (1T)", "formula": "ZrS2", "defect": "an adatom of Au", "symbol": "Au_ad", "series": ["Adatoms on monolayer ZrS₂, with what is put in changing", "Monolayers with Au as an adatom, with the host changing"], "method": "Plane-wave PAW DFT in our DFT code, on a free-standing monolayer that repeats only in its plane, with no symmetry and no vibrations. r²SCAN+rVV10 made 95 rough relaxations in a cell of 36 sites at one k-point, from different sites, remade bonds, random moves and net spins, and from the lowest neutral shapes among 120 relaxations in the learned potential PET-MAD and in another. r²SCAN+rVV10 relaxed the lowest few at each charge in the main cell of 108 sites at Γ, and HSE06, which has no dispersion here, relaxed the lowest few of those, and each charge's shape at the next. r²SCAN+rVV10 also tried HSE06's lowest. rev-vdW-DF2 relaxed only r²SCAN+rVV10's lowest, or failing that HSE06's. Each of these three functionals has its own lattice, which is held. Forces were brought under 0.025 eV/Å. The charges from −2 to +2 were tried. The screened hybrid is a single point on HSE06's structure. It is r²SCAN with a share of exact exchange that follows the sheet's calculated screening, from 9% at short range to 100% at long range. Spin–orbit coupling is only in the values that name it, which are single points with any moment along the normal. Each listed charge's lowest state in the main cell was tested by our DFT code's search for lower electronic states. A charged cell is corrected to a lone defect by our own form of the dielectric-slab correction (after Komsa and others, Phys. Rev. X 4, 031044), with r²SCAN+rVV10's static polarisabilities and the far atoms' potentials.", "lab_check_and_known_error": "This kind missed its lab check for levels, sites and ionisation energies, and passed it for the type of doping. The levels were measured by tunnelling in Mo and W dichalcogenides on substrates, while these sheets are free, and are themselves uncertain by 0.1 to 0.35 eV. With spin–orbit shifts added, HSE06's one-electron levels missed 21 measured depths by 0.30 eV on average (14% of the gap, against a mark of 10%), mostly by being shallower, and ordered 87% of clearly different pairs rightly. Its charge transition levels missed 12 by 0.29 eV (15%), the screened hybrid's by 0.27 (14%), and both ordered only 55% rightly. HSE06 had the measured type of doping in 24 of 26 cases, and the site, shape or spin in 10 of 14, some of them measured on thicker crystals, and two hosts' ionisation energies missed by 3% on average. Before doubtful measurements were set aside those were 25 of 29, 10 of 15 and, for three hosts, 6%. No formation energy was checked against a measurement. In r²SCAN+rVV10, and mostly in Mo and W dichalcogenides, a cell about twice as large moved formation energies and levels by 0.02 eV on average (under 1% of the mean energy or gap), though a shallow carrier's can move by 0.2. In that functional VASP repeated 49 formation energies to 0.02 eV on average (0.7% of their mean size), and 99 levels to under 0.01 eV (0.3% of the gap). In 59 cases from across this kind, a search with three times the starts found an HSE06 state that was over 0.1 eV lower (4% of a typical gap) at 10 of 195 charges, by up to 0.85 eV, though at none in a Mo or W dichalcogenide.", "definitions": "A defect counts as named while its guests stay near their sites and no other atom leaves its own by most of a bond. Other defects of the same atoms, such as swaps, weren't searched in full. Charge transition levels are thermodynamic, between the lowest shapes and spins found at each charge, and include the weakly screened energy of charging a sheet in vacuum. Of the band gaps, only the screened hybrid's and G₀W₀'s have that energy too, so a level just beyond another method's edge (a negative depth) can be inside a free sheet's gap. The screened hybrid's depths can be a few tenths of an eV too large, as its gap is mostly wider than G₀W₀'s and lacks spin–orbit coupling. A substrate or a dielectric would narrow the gap, and make donors and acceptors shallower. A carrier spreads over the cell if its mean weight on the outer half of the atoms is over 60% of that on all. A charge that is only such a carrier isn't counted, and a method that doesn't hold a charge has no value for its levels. A defect that is positive at mid-gap acts as a donor, and one that is negative as an acceptor, while a neutral one may still be a deep trap. There two charges are given where a level lies within 0.1 eV, and a neutral defect's spread carrier counts as given up. The screening length is 2π times the in-plane polarisability. One-electron levels are Kohn–Sham eigenvalues above that method's valence band, aligned by the far atoms with no charge correction. They're among the ten bands on either side of the last filled one, less those that spread over the cell. Without spin or spin–orbit coupling each holds two electrons. HSE06's solid reservoirs have r²SCAN+rVV10's cells, which are scaled to its own minimum unless they hold layers, chains or molecules. In a limit that is rich in one of the host's elements, the monolayer sets the other's, and no further compound is considered. A method in which the monolayer is unstable against its elements has no such limits. Heights count from the bent sheet, and nearest atoms are in Å from the defect's middle, with z along the normal. Moments are Hirshfeld's. A small v is a vacancy.", "notes": ["At the charge +2, r²SCAN+rVV10 didn't hold a further hole at the defect.", "At the charge -2, r²SCAN+rVV10 didn't hold a further electron at the defect."], "host_values": {"lattice_constants_Å": {"HSE06": [3.678], "r²SCAN+rVV10": [3.678], "rev-vdW-DF2": [3.664]}, "bonds_in_HSE06_Å": {"Zr–S": [2.56]}, "band_gap_eV": {"HSE06": 2.05, "screened hybrid": 2.86, "r²SCAN+rVV10": 1.54, "rev-vdW-DF2": 1.14, "r²SCAN+rVV10 with spin–orbit coupling": 1.49, "G₀W₀ from r²SCAN, on HSE06's structure": 2.77}, "valence_band_from_the_vacuum_eV": {"HSE06": -7.11, "screened hybrid": -7.51, "r²SCAN+rVV10": -6.8, "rev-vdW-DF2": -6.59, "r²SCAN+rVV10 with spin–orbit coupling": -6.76}, "static_screening_length_in_r²SCAN+rVV10_Å": 122.3, "carriers_trapped_by_the_perfect_sheet": {"about": "In the same cells and methods, the sheet with no defect was searched for a pair of holes or of electrons that traps itself, from joined atoms and broken bonds, and in HSE06 for a single carrier, from a few distortions. A positive depth means that they are lower trapped than in the band, and a negative one that the state is metastable. No barrier to trapping was calculated, and none of this was checked against a measurement.", "states": [{"carriers": "two holes", "structure_in_HSE06": "Of the host's atoms, these have drawn together: S–S from 3.68 to 2.08 Å. Of the host's atoms, these have drawn apart: S–Zr from 2.56 to 3.67 Å (×2). The sheet bends by 0.3 Å across the cell.", "transition": "(+2/0)", "above_the_valence_band_eV": {"HSE06": -0.04, "screened hybrid": 0.24, "r²SCAN+rVV10": -0.44}}]}, "formation_energy_eV_per_formula_unit": {"HSE06": -5.29, "r²SCAN+rVV10": -5.19, "rev-vdW-DF2": -4.7}}, "formation_energy_when_neutral_eV": {"caution": "Some of these results are doubtful; see the notes after them.", "from fcc Au": {"HSE06": 1.98, "r²SCAN+rVV10": 2.08, "rev-vdW-DF2": 1.75}, "notes_on_the_results": {"caution": ["A carrier spreads over the cell, so this value depends on the cell's size. In r²SCAN+rVV10 it moves by +0.11 eV from Γ to the zone's boundary."]}}, "energy_released_as_the_free_neutral_atom_joins_the_sheet_eV": {"HSE06": 0.93, "r²SCAN+rVV10": 1.74, "rev-vdW-DF2": 1.62}, "charge_with_the_Fermi_level_at_mid_gap": {"HSE06": "+1", "screened hybrid": "+1", "r²SCAN+rVV10": "+1", "rev-vdW-DF2": "+1"}, "charges_stable_within_the_gap": {"HSE06": [1, 0], "screened hybrid": [1, 0, -1]}, "charge_transition_levels": [{"transition": "(+1/0)", "caution": "Some of these results are doubtful; see the notes after them.", "from_the_vacuum_eV": {"HSE06": -5.31, "screened hybrid": -5.31, "r²SCAN+rVV10": -5.48, "rev-vdW-DF2": -5.66, "r²SCAN+rVV10 with spin–orbit coupling": -5.48}, "above_the_valence_band_eV": {"HSE06": 1.8, "screened hybrid": 2.19, "r²SCAN+rVV10": 1.32, "rev-vdW-DF2": 0.93, "r²SCAN+rVV10 with spin–orbit coupling": 1.28}, "below_the_conduction_band_eV": {"HSE06": 0.26, "screened hybrid": 0.67, "r²SCAN+rVV10": 0.22, "rev-vdW-DF2": 0.21, "r²SCAN+rVV10 with spin–orbit coupling": 0.22}, "notes_on_the_results": {"caution": ["A carrier spreads over the cell, so this is a shallow, band-like level whose depth is mostly set by the cell's size, above all in the screened hybrid. In r²SCAN+rVV10 it moves by +0.07 eV from Γ to the zone's boundary."]}}, {"transition": "(0/-1)", "caution": "Some of these results are doubtful; see the notes after them.", "from_the_vacuum_eV": {"HSE06": -5.0, "screened hybrid": -5.06, "r²SCAN+rVV10": -5.12, "r²SCAN+rVV10 with spin–orbit coupling": -5.15}, "above_the_valence_band_eV": {"HSE06": 2.11, "screened hybrid": 2.45, "r²SCAN+rVV10": 1.67, "r²SCAN+rVV10 with spin–orbit coupling": 1.6}, "below_the_conduction_band_eV": {"HSE06": -0.05, "screened hybrid": 0.41, "r²SCAN+rVV10": -0.14, "r²SCAN+rVV10 with spin–orbit coupling": -0.11}, "notes_on_the_results": {"caution": ["A carrier spreads over the cell at one of the two charges, so this value depends on the cell's size. In r²SCAN+rVV10 it moves by +0.06 eV from Γ to the zone's boundary."]}}], "agreement_of_the_methods": "HSE06, r²SCAN+rVV10 and rev-vdW-DF2 agree on the sign of the formation energy from the elements, and span 0.33 eV, or 16% of the largest. HSE06, screened hybrid, r²SCAN+rVV10 and rev-vdW-DF2 agree on its charge at mid-gap. From the vacuum, the 4 functionals' (+1/0) levels span 0.35 eV, or 17% of HSE06's gap. From the vacuum, the 3 functionals' (0/-1) levels span 0.12 eV, or 6% of HSE06's gap.", "states": [{"charge": 1, "method": "HSE06", "net_spin_μB": 0, "structure": "One Au lies 0.72 Å beyond the sheet's outer plane of atoms, bridging two atoms, with 2 S at 2.27 and 2.34 Å and 3 Zr at 2.81, 3.22 and 3.69 Å. Of the host's atoms, these have drawn apart: S–Zr from 2.56 to 3.91 Å. The sheet bends by 0.2 Å across the cell.", "Bader_charges_e": ["Au +0.09"], "one_electron_levels_in_the_gap_eV": {"HSE06": [], "r²SCAN+rVV10 with spin–orbit coupling": []}, "charge_correction_eV": 0.49, "nearest_atoms": ["Au 0.00 0.00 2.24", "S 0.90 2.08 2.16", "S -1.04 -1.96 1.50", "Zr 0.82 -0.99 -0.26", "Zr -1.00 2.50 0.48", "S 2.56 -1.88 1.37", "S -2.97 1.34 1.65", "S -1.01 0.46 -1.17", "Zr -2.91 -0.71 0.09"], "next_states_found": [{"higher_by_eV": {"HSE06": 0.02}, "net_spin_μB": 0, "structure": "One Au lies 0.80 Å beyond the sheet's outer plane of atoms, in line with a site of S on the sheet's far side along the normal, with 3 S at 2.41 Å and 3 Zr at 3.08 Å."}]}, {"charge": 0, "method": "HSE06", "net_spin_μB": 1, "structure": "One Au lies 0.72 Å beyond the sheet's outer plane of atoms, bridging two atoms, with 2 S at 2.27 and 2.34 Å and 3 Zr at 2.80, 3.24 and 3.68 Å. Of the host's atoms, these have drawn apart: S–Zr from 2.56 to 3.90 Å. The sheet bends by 0.2 Å across the cell.", "Bader_charges_e": ["Au +0.07"], "electrons_spread_over_the_cell": 1, "one_electron_levels_in_the_gap_eV": {"HSE06": [], "r²SCAN+rVV10 with spin–orbit coupling": []}, "nearest_atoms": ["Au 0.00 0.00 2.25", "S 0.89 2.08 2.17", "S -1.05 -1.96 1.52", "Zr 0.83 -0.99 -0.23", "Zr -1.00 2.51 0.46", "S 2.57 -1.88 1.39", "S -2.96 1.36 1.65", "S -1.01 0.45 -1.17", "Zr -2.90 -0.71 0.11"], "next_states_found": [{"higher_by_eV": {"HSE06": 0.01}, "net_spin_μB": 1, "structure": "One Au lies 0.71 Å beyond the sheet's outer plane of atoms, in line with a site of S on the sheet's far side along the normal, with 3 S at 2.40 Å and 3 Zr at 3.01 Å. The sheet bends by 0.1 Å across the cell."}]}, {"charge": -1, "method": "HSE06", "net_spin_μB": 0, "structure": "One Au lies 0.53 Å beyond the sheet's outer plane of atoms, in line with a site of S on the sheet's far side along the normal, with 3 S at 2.44 Å and 3 Zr at 2.86 Å. The sheet bends by 0.2 Å across the cell.", "Bader_charges_e": ["Au -0.10"], "one_electron_levels_in_the_gap_eV": {"HSE06": ["1.66: filled, 53% on Zr, 40% on S, 7% on Au"], "r²SCAN+rVV10 with spin–orbit coupling": ["1.37 (×2): filled"]}, "charge_correction_eV": 0.39, "nearest_atoms": ["Au 0.00 0.00 2.16", "S 2.09 1.20 1.78", "S 0.00 -2.41 1.78", "S -2.09 1.20 1.78", "Zr 0.00 2.14 0.25", "Zr -1.85 -1.07 0.26", "Zr 1.85 -1.07 0.25", "S 0.00 0.00 -1.19"], "next_states_found": [{"higher_by_eV": {"HSE06": 0.0}, "net_spin_μB": 0, "structure": "One Au lies 1.76 Å beyond the sheet's outer plane of atoms, in line with a site of Zr along the normal, with 1 Zr at 2.70 Å. The sheet bends by 0.2 Å across the cell."}]}], "lowest_neutral_shapes_of_the_search": [{"method": "r²SCAN+rVV10, roughly, in the small cell", "above_the_lowest_eV": 0.0, "net_spin_μB": 1, "structure": "One Au lies 0.59 Å beyond the sheet's outer plane of atoms, in line with a site of S on the sheet's far side along the normal, with 3 S at 2.38 and 2.40 (×2) Å and 3 Zr at 2.95 (×2) and 2.97 Å."}, {"method": "r²SCAN+rVV10, roughly, in the small cell", "above_the_lowest_eV": 0.09, "net_spin_μB": 1, "structure": "One Au lies 0.64 Å beyond the sheet's outer plane of atoms, bridging two atoms, with 2 S at 2.26 and 2.33 Å and 3 Zr at 2.77, 3.19 and 3.60 Å. Of the host's atoms, these have drawn apart: S–Zr from 2.57 to 3.92 Å."}, {"method": "r²SCAN+rVV10, roughly, in the small cell", "above_the_lowest_eV": 0.24, "net_spin_μB": 1, "structure": "One Au lies 1.32 Å beyond the sheet's outer plane of atoms, bridging two atoms, with 2 S at 2.41 Å and 1 Zr at 2.80 Å."}, {"method": "r²SCAN+rVV10, roughly, in the small cell", "above_the_lowest_eV": 0.25, "net_spin_μB": 1, "structure": "One Au lies 1.35 Å beyond the sheet's outer plane of atoms, in line with a site of Zr along the normal, with 3 S at 2.58 and 2.60 (×2) Å and 1 Zr at 2.77 Å."}], "run_times": ["r²SCAN+rVV10 single point in our DFT code (36 atoms): 11 s on 4 vCPUs (AMD EPYC).", "r²SCAN+rVV10 rough relaxations of the search, up to eight in turn, in our DFT code, 16 runs (37 atoms): 30 to 2,490 s each on 4 vCPUs (AMD EPYC, Intel Xeon).", "relaxations with a learned potential, and not DFT (37 atoms): 14 s on one shared H100.", "relaxations with the learned potential PET-MAD, and not DFT (37 atoms): 55 s on 16 vCPUs (Intel Xeon).", "r²SCAN+rVV10 single point in our DFT code, 5 runs (108 to 109 atoms): 29 to 92 s each on 16 vCPUs (AMD EPYC).", "r²SCAN+rVV10 relaxation in our DFT code, 15 runs (109 atoms): 89 to 394 s each on 16 vCPUs (AMD EPYC, Intel Xeon).", "HSE06 single point in our DFT code (108 atoms): 15 s on one H200.", "HSE06 relaxation in our DFT code, 8 runs (109 atoms): 12 to 23 s each on one H200.", "HSE06 search for a lower electronic state in our DFT code, 3 runs (109 atoms): 27 to 59 s each on one H200.", "HSE06 search for a lower electronic state in our DFT code, 3 runs (109 atoms): 1,589 to 3,168 s each on 16 vCPUs (Intel Xeon).", "r²SCAN+rVV10 search for a lower electronic state in our DFT code, 5 runs (109 atoms): 133 to 314 s each on 16 vCPUs (AMD EPYC, AMD EPYC 9R45).", "screened hybrid single point in our DFT code (108 atoms): 24 s on one H100.", "screened hybrid single point with a search for a lower electronic state in our DFT code, 3 runs (109 atoms): 45 to 117 s each on one H200.", "rev-vdW-DF2 single point in our DFT code (108 atoms): 21 s on 16 vCPUs (AMD EPYC).", "rev-vdW-DF2 relaxation with a search for a lower electronic state in our DFT code, 3 runs (109 atoms): 87 to 174 s each on 16 vCPUs (AMD EPYC).", "r²SCAN+rVV10 spin–orbit single point in our DFT code (108 atoms): 16 s on one H200.", "r²SCAN+rVV10 spin–orbit single point with a search for a lower electronic state in our DFT code, 3 runs (109 atoms): 17 to 26 s each on one H200."]}